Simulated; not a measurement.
{"formula": "ScPd2Si2", "space_group": "Cmc2_1", "property": "plasma frequency and Fermi velocity", "method": {"name": "r²SCAN", "program": "The DFT code and BoltzTraP2 26.3.1", "known_error": "In our tests on 28 metals, its plasma frequencies missed the measured ones by 13% in the median and were mostly too high, most of all in the magnets Fe and FeSn, at 1.7 and 2.6 times the measured."}, "notes": ["BoltzTraP2 interpolated the bands from 565 irreducible k-points. The sums over the Fermi surface are at 300 K, without spin–orbit coupling. The plasma frequency is Drude's, unscreened. All electrons are taken to have one mean free path λ, which isn't calculated. Correlations that make electrons heavier are left out."], "structure": {"cell": {"a": 3.842, "b": 11.385, "c": 7.317}, "sites": [["Sc", "4a", 0, 0.087, 0], ["Pd", "4a", 0, 0.1902, 0.3829], ["Pd", "4a", 0, 0.3873, 0.144], ["Si", "4a", 0, 0.2475, 0.6922], ["Si", "4a", 0, 0.4407, 0.8154]], "relaxed_in": "r²SCAN", "starting_structure": "a calculated one from the Alexandria database"}, "values": {"plasma_frequency_eV": 3.51, "rms_fermi_velocity_1e5_m_per_s": 4.04, "resistivity_times_mean_free_path_1e-16_ohm_m2": 17.2, "lowest_plasma_frequency_eV": 3.14, "highest_plasma_frequency_eV": 4.14, "resistivity_times_mean_free_path_along_best_axis_1e-16_ohm_m2": 12.8, "resistivity_times_mean_free_path_along_worst_axis_1e-16_ohm_m2": 21.4}, "ground_state": {"method": "r²SCAN", "program": "dft", "energy_above_hull_meV_per_atom": 23, "magnetic_order": "none"}, "notes_on_the_results": {"notes": ["The plasma frequency is 4.14 eV along c, 3.15 along a and 3.14 along b, with a root mean square of 3.51. On their own k-mesh, these sums have 0.46 states per eV and atom at the Fermi level.", "The resistivity times λ is 12.8 × 10⁻¹⁶ Ω m² along c, 20.2 along b and 21.4 along a, with a harmonic mean of 17.2.", "The remaining notes are on the crystal's structure and ground state.", "The crystal lies 23 meV per atom above another structure of this formula, one built by analogy with a form of LuPd₂Si₂, in space group I4/mmm."]}, "run_times": {"this_property": ["r²SCAN single point with band energies, 5 runs (10 atoms, 300 k-points): from 11 s (bands at 99 k-points) to 34 s (bands at 565 k-points) on 16 vCPUs, summing to 1.9 min.", "BoltzTraP2, band interpolation and Boltzmann transport, 3 runs (10 atoms): from 4 s (7 bands, 99 irreducible k-points) to 4 s (8 bands, 565 irreducible k-points) on 4 vCPUs (AMD EPYC), summing to 12 s.", "Together these used 31 vCPU-minutes."]}}